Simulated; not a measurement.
{"formula": "PaHg", "space_group": "P-6m2", "property": "electric field gradients and quadrupole couplings", "method": {"name": "r²SCAN", "program": "dft", "known_error": "These runs use's own PAW data, which differ from the ground state's."}, "notes": ["The gradients are for atoms at rest. Vzz is the tensor's principal value of largest size. A coupling is the size of eQVzz/h, for the isotope's tabulated quadrupole moment Q (Stone, IAEA, INDC(NDS)-0833, 2021).", "Spin–orbit coupling is left out, which can move the gradients at and beside Pa and Hg. In our tests it moved some heavy elements' by next to nothing, and Bi's in Bi₂Se₃ by over half.", "We haven't compared a gradient at Hg with measurement, so the known error doesn't cover it.", "The remaining notes are on the crystal's structure and ground state.", "Few compounds of Pa have been made, so a missing competing phase is likelier than usual.", "DFT can miss strong correlation in the 5f bands of protactinium, so the real states at the Fermi level may be quite different."], "caution": "The crystal's structure or ground state is in some doubt; see the notes after the results.", "structure": {"cell": {"a": 3.165, "c": 5.544}, "sites": [["Pa", "1a", 0, 0, 0], ["Hg", "1d", "1/3", "2/3", 0.5]], "relaxed_in": "r²SCAN", "starting_structure": "a calculated one from the Open Quantum Materials Database"}, "values": {"sites": {"Pa": {"Vzz_1e21_V_per_m2": null}, "Hg": {"Vzz_1e21_V_per_m2": -35.9, "asymmetry": 0.0, "Vzz_axis": "along c", "isotope": "201Hg", "quadrupole_coupling_size_MHz": 335, "highest_NQR_line_MHz": 168}}}, "ground_state": {"method": "r²SCAN", "program": "dft", "energy_above_hull_meV_per_atom": 45, "magnetic_order": "none"}, "notes_on_the_results": {"notes": ["In 10²¹ V/m², Vzz comes out as −65.5 (asymmetry 0.00) at Pa. That isn't given as a value, since the f shell may be partly filled, and this calculation can't be relied on for which of its orbitals are filled.", "The remaining notes are on the crystal's structure and ground state.", "Learned potentials relaxed some other structures of this formula and put them higher, and DFT didn't calculate them, so one may still be lower."]}, "run_times": {"this_property": ["r²SCAN single point with electric field gradients (2 atoms, 24,500 k-points): 50 s on 4 vCPUs (Intel Xeon).", "r²SCAN single point with electric field gradients on a coarser k-mesh as a check (2 atoms, 10,140 k-points): 50 s on 4 vCPUs (Intel Xeon).", "Together these used 6.7 vCPU-minutes."]}}